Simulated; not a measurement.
{"formula": "Au5Sb", "space_group": "C2/m", "property": "Bader charges", "method": {"name": "r²SCAN, with Bader's analysis of the density", "program": "our DFT code", "known_error": "In our tests on over 100 crystals, our DFT code's and VASP's mean charges of an element differed by 0.01 e in the median, and by about 0.3 e at most, in perchlorates, where our DFT code's match a calculation with all the electrons."}, "notes": ["Sites are numbered by element in the order of the structure's list, and are given only where an element's atoms differ by 0.05 e or more.", "A Bader charge is not an oxidation state: in a salt it's usually smaller, and in an alloy it also counts how the atoms share the space.", "Our own script averages the atoms' charges, and gives any maximum of the density on a bond between two like atoms of a non-metal or metalloid to those atoms.", "Electrons between the atoms, as in an electride, count as an atom's unless the density has a maximum there.", "The values leave out spin–orbit coupling."], "caution": "The crystal's structure or ground state is in some doubt; see the notes after the results.", "structure": {"cell": {"a": 5.115, "b": 8.868, "c": 5.137, "beta": 105.07}, "sites": [["Au", "2a", 0, 0, 0], ["Au", "4g", 0, 0.3287, 0], ["Au", "4h", 0, 0.1661, 0.5], ["Sb", "2d", 0, 0.5, 0.5]], "relaxed_in": "r²SCAN", "starting_structure": "a calculated one from the Alexandria database"}, "values": {"mean_charges_e": {"Au": -0.14, "Sb": 0.68}, "charges_of_unlike_sites_e": {"Au1": -0.1, "Au2": -0.12, "Au3": -0.17}, "mean_basin_volumes_Å3": {"Au": 18.8, "Sb": 18.6}}, "ground_state": {"method": "r²SCAN", "program": "our DFT code", "energy_above_hull_meV_per_atom": 102, "magnetic_order": "none"}, "notes_on_the_results": {"notes": ["The remaining notes are on the crystal's structure and ground state.", "Another structure of this formula, one from Alexandria in space group P-62m, lies 19 meV per atom below the crystal."]}, "run_times": {"this_property": ["Our DFT code, r²SCAN single point with Bader charges (6 atoms, 810 k-points): 53 s on 4 vCPUs (Intel Xeon)."]}}